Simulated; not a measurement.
{"formula": "Mg6NiRh5", "space_group": "Immm", "property": "relaxed structure and formation energy", "method": {"name": "r²SCAN", "program": "dft", "known_error": "On alloys and other crystals with few anions or none in our tests, it missed measured formation enthalpies by 0.05 eV per atom and volumes by 1.5% on average. Its competing phases and elements may have used any of our builds. Put on one zero, their energies agreed within 0.13 meV per atom in nine of ten, but about one magnetic run in fifty ended in another state."}, "notes": ["A learned potential took the relaxation's first steps, and DFT finished it. No distortion of lower symmetry was looked for, except any that an order of spins or orbitals brings, so the crystal may be unstable against one.", "The hull is built from a list of measured and predicted phases of these elements, in the same method. Most of those were relaxed by a learned potential and then loosely by DFT, which in a few left the potential's cell as it was.", "In our tests the cohesive energies of 22 transition metals missed by 0.4 eV per atom on average, and a compound carries its elements' errors in proportion.", "The states at the Fermi level are averaged over about 0.1 eV.", "A label such as Mg1 counts that element's sites, in the structure's order.", "The formation energy is relative to hcp Mg, ferromagnetic fcc Ni and fcc Rh.", "Our list of phases has no other structure of this formula, so none was compared."], "structure": {"cell": {"a": 4.346, "b": 6.174, "c": 13.042}, "sites": [["Mg", "4g", 0, 0.2507, 0], ["Mg", "8l", 0, 0.2497, 0.3332], ["Ni", "2b", 0, 0.5, 0.5], ["Rh", "2c", 0.5, 0.5, 0], ["Rh", "4i", 0, 0, 0.1637], ["Rh", "4j", 0.5, 0, 0.3333]], "relaxed_in": "r²SCAN", "before_relaxation": {"source": "a calculated one from the Alexandria database", "space_group": "Immm", "cell": {"a": 4.384, "b": 6.254, "c": 13.203}, "sites": [["Mg", "4g", 0, 0.2509, 0], ["Mg", "8l", 0, 0.2496, 0.3329], ["Ni", "2b", 0, 0.5, 0.5], ["Rh", "2c", 0.5, 0.5, 0], ["Rh", "4i", 0, 0, 0.1633], ["Rh", "4j", 0.5, 0, 0.3335]]}}, "values": {"formation_energy_eV_per_atom": -0.419, "energy_above_hull_meV_per_atom": 6, "cohesive_energy_eV_per_atom": 3.93, "band_gap_eV": 0.0, "states_at_fermi_level_per_eV_per_atom": 0.44, "unenhanced_sommerfeld_coefficient_mJ_per_K2_per_mol_of_atoms": 1.03, "density_g_per_cm3": 6.82, "volume_Å3_per_atom": 14.58, "magnetic_order": "none", "dimensions_of_bonding": 3, "is_polar": false, "nearest_neighbours_Å": {"Mg–Rh": 2.64, "Mg–Ni": 2.67}, "neighbours": {"Mg1": "6 Rh (2 at 2.64 and 4 at 2.66 Å), 2 Ni at 2.67 Å and 6 Mg (4 at 3.07, 1 at 3.08 and 1 at 3.10 Å)", "Mg2": "7 Rh (2 at 2.66, 4 at 2.67 and 1 at 2.70 Å), 1 Ni at 2.67 Å and 6 Mg (4 at 3.07, 1 at 3.08 and 1 at 3.09 Å)", "Ni": "8 Mg at 2.67 Å and 6 Rh (4 at 3.05 and 2 at 3.09 Å)", "Rh1": "8 Mg (4 at 2.66 and 4 at 2.67 Å), 4 Rh at 3.07 Å and 2 Ni at 3.09 Å", "Rh2": "8 Mg (2 at 2.64, 4 at 2.67 and 2 at 2.70 Å), 2 Ni at 3.05 Å and 4 Rh (2 at 3.09 and 2 at 3.10 Å)", "Rh3": "8 Mg (6 at 2.66 and 2 at 2.67 Å) and 6 Rh (2 at 3.07, 2 at 3.09 and 2 at 3.10 Å)"}, "lowest_mixture_of_other_formulas": [{"formula": "MgRh", "space_group": "Pm-3m", "share_of_atoms": 0.667, "formation_energy_eV_per_atom": -0.467, "structure_is_from": "the Materials Project"}, {"formula": "Mg3Rh2", "space_group": "I4/mmm", "share_of_atoms": 0.208, "formation_energy_eV_per_atom": -0.446, "structure_is_by_analogy": true}, {"formula": "MgNi2", "space_group": "P6_3/mmc", "share_of_atoms": 0.125, "formation_energy_eV_per_atom": -0.167, "structure_is_from": "the Materials Project"}], "energy_above_that_mixture_meV_per_atom": 6}, "notes_on_the_results": {"notes": ["The relaxed crystal is itself among the listed phases, one from Alexandria.", "No lower state came from starting with parallel or opposed spins. The first, coarse run had moments, which died in the relaxation."]}, "run_times": {"relaxation_and_ground_state": ["The learned potential PET-OMat, first guess at the structure, which DFT may not use (12 atoms): 13 s on 4 vCPUs (AMD EPYC).", "r²SCAN single point, 12 runs: from 8 s (12 atoms, 240 k-points, light settings) to 3.5 min (24 atoms, 120 k-points, spin-polarised, light settings) on 4 vCPUs, summing to 10 min.", "r²SCAN relaxation, 2 runs (12 atoms, 192 k-points, spin-polarised, 5 steps): 45 s to 1.9 min each on 4 vCPUs.", "r²SCAN single point with band energies (12 atoms, 243 k-points, bands at 220 k-points): 51 s on 4 vCPUs (Intel Xeon Platinum 8488C).", "Together these used 57 vCPU-minutes."]}}